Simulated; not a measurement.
{"formula": "ZnSi64", "space_group": "P-43m", "property": "elastic stiffness", "method": {"name": "r²SCAN, from the stresses under strains of about 2% with the atoms relaxed, at 0 K", "program": "dft", "known_error": "In our tests of r²SCAN on semiconductors and insulators without moments, the bulk modulus was typically 6% from the measured one (167 crystals), and the shear modulus 4%, mostly too high (57). The strained cells have tetrahedra with Blöchl's correction."}, "notes": ["The constants are the independent ones, in Voigt's notation.", "The first three moduli are a polycrystal's, as Hill's means of Reuss's and Voigt's bounds, and they give the sound speeds and the Debye temperature. The hydrostatic bulk modulus is a single crystal's, in the limit of zero pressure. The minimum conductivity is Cahill's estimate of what vibrations alone would carry in the same solid fully disordered, at high temperature, and isn't the crystal's.", "An elastically stable crystal can still have unstable vibrations."], "caution": "Some of these results are doubtful; see the notes after them.", "values": {"bulk_modulus_GPa": 94.6, "shear_modulus_GPa": 58.6, "young_modulus_GPa": 146, "poisson_ratio": 0.24, "elastically_stable": true, "elastic_constants_GPa": {"C11": 154, "C12": 64.6, "C44": 70.0}, "density_g_per_cm3": 2.38, "hydrostatic_bulk_modulus_GPa": 94.6, "bulk_modulus_bounds_GPa": [94.6, 94.6], "shear_modulus_bounds_GPa": [57.2, 60.0], "universal_anisotropy_index": 0.24, "bulk_over_shear_modulus": 1.61, "young_moduli_along_x_y_z_GPa": [116, 116, 116], "linear_compressibilities_along_x_y_z_per_TPa": [3.53, 3.53, 3.53], "longitudinal_sound_speed_km_per_s": 8.52, "transverse_sound_speed_km_per_s": 4.96, "mean_sound_speed_km_per_s": 5.5, "debye_temperature_K": 604, "minimum_lattice_thermal_conductivity_W_per_m_K": 1.4}, "structure": {"cell": {"a": 10.915}, "sites": [["Zn", "1a", 0, 0, 0], ["Si", "4e", 0.1297, 0.1297, 0.1297], ["Si", "4e", 0.2545, 0.2545, 0.2545], ["Si", "4e", 0.625, 0.625, 0.625], ["Si", "4e", 0.75, 0.75, 0.75], ["Si", "6f", 0.2529, 0, 0], ["Si", "6g", 0.2501, 0.5, 0.5], ["Si", "12h", 0.2503, 0.5, 0], ["Si", "12i", 0.1255, 0.1255, 0.624], ["Si", "12i", 0.3762, 0.3762, 0.1247]], "relaxed_in": "r²SCAN", "starting_structure": "a calculated one from the Open Quantum Materials Database"}, "ground_state": {"method": "r²SCAN", "program": "dft", "energy_above_hull_meV_per_atom": 39, "magnetic_order": "none"}, "notes_on_the_results": {"notes": ["A strain moves atoms by up to 0.06 Å, so a constant may depend on the strain's size. In one such metal, a shear constant was two fifths lower at a third of the strain, and in another it hardly changed.", "The remaining notes are on the crystal's structure and ground state.", "In r²SCAN, a gap as narrow as this crystal's is often half the real one, or less."]}, "run_times": {"this_property": ["r²SCAN relaxation in a fixed cell for the elastic constants, 3 runs (65 atoms, 7×7×7 k-mesh): from 55 s (3 steps) to 4.8 min (16 steps) on 16 vCPUs (AMD EPYC), summing to 9.1 min.", "r²SCAN single point for the elastic constants (65 atoms, 7×7×7 k-mesh): 36 s on 16 vCPUs (AMD EPYC).", "Together these used 2.6 vCPU-hours."]}}